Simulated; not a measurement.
{"series": "on α-cristobalite SiO₂(101) with 4.9 single silanols per nm²: first MEt₃ binds at O–H and loses Et as C₂H₆; and in this step N₂O puts one oxygen into the grafted atom's bond to Et", "what_changes": "the central atom M", "about": "These values are gathered from the members' own records, and the series may have further members that aren't given here. A pair of members is compared in the methods that have both. The methods disagree on it if two put it in opposite orders, each by more than any stated margin, and it's otherwise too close to tell if one is within that margin. Signs are counted likewise. A percentage is null where the mean size is within the margin. Agreement between methods doesn't show that they're right.", "quantities": [{"quantity": "the barrier from the lowest earlier minimum on the surface to the saddle, in eV", "methods_and_checks": [{"for": ["Al"], "about": "Plane-wave PAW DFT on slabs in VASP 6.6.1, with no zero-point terms. A learned potential proposed the structures, r²SCAN+rVV10 converged them, and any other method is a single point on those. This sort of step hasn't been checked against measurements. Where 17 of our saddles' energies from the gas were set against experiments, mostly for small molecules on silicon and metals, r²SCAN+rVV10 was off by 0.38 eV on average (70% of their mean size), and too low in 16. On the same structures the error was 0.30 eV (55%) in rev-vdW-DF2, 0.28 eV (51%) in RPBE. These checks, and any counts of repeated searches, are from calculations in our DFT code, another code. On our DFT code's structures for 81 cases, VASP's barriers and energies differed from that code's by a mean 0.016 eV in r²SCAN+rVV10 (1.4% of their mean size), by 0.009 eV or less in HSE06-D3(BJ) and RPBE (under 1%), and by 0.031 eV in rev-vdW-DF2 (3%). In the 38 quickest of 64 cases that were repeated whole, r²SCAN+rVV10's values differed by a median 0.013 eV (1%). But three of those searches ended with another path or site, and had values up to fourfold, or 1.5 eV, apart. RPBE has no dispersion term, so can put a state that dispersion binds, as it does a large adsorbed molecule, far too high. The methods' agreement is therefore also counted without it."}, {"for": ["Ga"], "about": "Plane-wave PAW DFT on slabs in VASP 6.6.1, with no zero-point terms. A learned potential proposed the structures, r²SCAN+rVV10 converged them, and any other method is a single point on those. This sort of step hasn't been checked against measurements. Where 17 of our saddles' energies from the gas were set against experiments, mostly for small molecules on silicon and metals, r²SCAN+rVV10 was off by 0.38 eV on average (70% of their mean size), and too low in 16. On the same structures the error was 0.30 eV (55%) in rev-vdW-DF2, 0.28 eV (51%) in RPBE. These checks, and any counts of repeated searches, are from calculations in our DFT code, another code. On our DFT code's structures for 81 cases, VASP's barriers and energies differed from that code's by a mean 0.016 eV in r²SCAN+rVV10 (1.4% of their mean size), by 0.009 eV or less in HSE06-D3(BJ) and RPBE (under 1%), and by 0.031 eV in rev-vdW-DF2 (3%). In the 38 quickest of 64 cases that were repeated whole, r²SCAN+rVV10's values differed by a median 0.013 eV (1%). But three of those searches ended with another path or site, and had values up to fourfold, or 1.5 eV, apart. RPBE has no dispersion term, so can put a state that dispersion binds, as it does a large adsorbed molecule, far too high. The methods' agreement is therefore also counted without it. A value “on a cluster” is a hybrid's on the slab, corrected to the named method on a cluster that is cut from it, and so isn't independent of that hybrid's."}], "members": [{"member": "Al", "r²SCAN+rVV10": 1.46, "HSE06-D3(BJ)": 1.81, "rev-vdW-DF2": 1.33, "RPBE": 1.49}, {"member": "Ga", "r²SCAN+rVV10": 1.85, "CCSD(T) on a cluster": 2.0, "HSE06-D3(BJ)": 2.16, "rev-vdW-DF2": 1.68, "RPBE": 1.72, "ωB97M-V on a cluster": 2.18}], "agreement": {"margin": 0.03, "all methods but RPBE and CCSD(T) on a cluster and ωB97M-V on a cluster": {"on_each_member's_sign": {"agree": 2, "disagree": 0}, "on_each_pair's_order": {"agree": 1, "disagree": 0}}, "all methods": {"on_each_member's_sign": {"agree": 2, "disagree": 0}, "on_each_pair's_order": {"agree": 1, "disagree": 0}}, "HSE06-D3(BJ) against r²SCAN+rVV10": {"on_each_member's_sign": {"agree": 2, "disagree": 0}, "on_each_pair's_order": {"agree": 1, "disagree": 0}, "mean_difference": 0.33, "mean_absolute_difference_as_percent_of_the_mean_size": 19.9, "mean_absolute_difference_in_changes_between_members_as_percent_of_their_mean_size": 10.3}, "rev-vdW-DF2 against r²SCAN+rVV10": {"on_each_member's_sign": {"agree": 2, "disagree": 0}, "on_each_pair's_order": {"agree": 1, "disagree": 0}, "mean_difference": -0.15, "mean_absolute_difference_as_percent_of_the_mean_size": 9.1, "mean_absolute_difference_in_changes_between_members_as_percent_of_their_mean_size": 10.3}, "RPBE against r²SCAN+rVV10": {"on_each_member's_sign": {"agree": 2, "disagree": 0}, "on_each_pair's_order": {"agree": 1, "disagree": 0}, "mean_difference": -0.05, "mean_absolute_difference_as_percent_of_the_mean_size": 4.8, "mean_absolute_difference_in_changes_between_members_as_percent_of_their_mean_size": 41.0}}}, {"quantity": "the largest rise on the whole way from the reactants to the products, any desorption included, in eV", "methods_and_checks": [{"for": ["Al"], "about": "Plane-wave PAW DFT on slabs in VASP 6.6.1, with no zero-point terms. A learned potential proposed the structures, r²SCAN+rVV10 converged them, and any other method is a single point on those. This sort of step hasn't been checked against measurements. Where 17 of our saddles' energies from the gas were set against experiments, mostly for small molecules on silicon and metals, r²SCAN+rVV10 was off by 0.38 eV on average (70% of their mean size), and too low in 16. On the same structures the error was 0.30 eV (55%) in rev-vdW-DF2, 0.28 eV (51%) in RPBE. These checks, and any counts of repeated searches, are from calculations in our DFT code, another code. On our DFT code's structures for 81 cases, VASP's barriers and energies differed from that code's by a mean 0.016 eV in r²SCAN+rVV10 (1.4% of their mean size), by 0.009 eV or less in HSE06-D3(BJ) and RPBE (under 1%), and by 0.031 eV in rev-vdW-DF2 (3%). In the 38 quickest of 64 cases that were repeated whole, r²SCAN+rVV10's values differed by a median 0.013 eV (1%). But three of those searches ended with another path or site, and had values up to fourfold, or 1.5 eV, apart. RPBE has no dispersion term, so can put a state that dispersion binds, as it does a large adsorbed molecule, far too high. The methods' agreement is therefore also counted without it."}, {"for": ["Ga"], "about": "Plane-wave PAW DFT on slabs in VASP 6.6.1, with no zero-point terms. A learned potential proposed the structures, r²SCAN+rVV10 converged them, and any other method is a single point on those. This sort of step hasn't been checked against measurements. Where 17 of our saddles' energies from the gas were set against experiments, mostly for small molecules on silicon and metals, r²SCAN+rVV10 was off by 0.38 eV on average (70% of their mean size), and too low in 16. On the same structures the error was 0.30 eV (55%) in rev-vdW-DF2, 0.28 eV (51%) in RPBE. These checks, and any counts of repeated searches, are from calculations in our DFT code, another code. On our DFT code's structures for 81 cases, VASP's barriers and energies differed from that code's by a mean 0.016 eV in r²SCAN+rVV10 (1.4% of their mean size), by 0.009 eV or less in HSE06-D3(BJ) and RPBE (under 1%), and by 0.031 eV in rev-vdW-DF2 (3%). In the 38 quickest of 64 cases that were repeated whole, r²SCAN+rVV10's values differed by a median 0.013 eV (1%). But three of those searches ended with another path or site, and had values up to fourfold, or 1.5 eV, apart. RPBE has no dispersion term, so can put a state that dispersion binds, as it does a large adsorbed molecule, far too high. The methods' agreement is therefore also counted without it. A value “on a cluster” is a hybrid's on the slab, corrected to the named method on a cluster that is cut from it, and so isn't independent of that hybrid's."}], "members": [{"member": "Al", "r²SCAN+rVV10": 1.46, "HSE06-D3(BJ)": 1.81, "rev-vdW-DF2": 1.33, "RPBE": 1.64}, {"member": "Ga", "r²SCAN+rVV10": 1.85, "CCSD(T) on a cluster": 2.0, "HSE06-D3(BJ)": 2.16, "rev-vdW-DF2": 1.68, "RPBE": 1.85, "ωB97M-V on a cluster": 2.18}], "agreement": {"margin": 0.03, "all methods but RPBE and CCSD(T) on a cluster and ωB97M-V on a cluster": {"on_each_member's_sign": {"agree": 2, "disagree": 0}, "on_each_pair's_order": {"agree": 1, "disagree": 0}}, "all methods": {"on_each_member's_sign": {"agree": 2, "disagree": 0}, "on_each_pair's_order": {"agree": 1, "disagree": 0}}, "HSE06-D3(BJ) against r²SCAN+rVV10": {"on_each_member's_sign": {"agree": 2, "disagree": 0}, "on_each_pair's_order": {"agree": 1, "disagree": 0}, "mean_difference": 0.33, "mean_absolute_difference_as_percent_of_the_mean_size": 19.9, "mean_absolute_difference_in_changes_between_members_as_percent_of_their_mean_size": 10.3}, "rev-vdW-DF2 against r²SCAN+rVV10": {"on_each_member's_sign": {"agree": 2, "disagree": 0}, "on_each_pair's_order": {"agree": 1, "disagree": 0}, "mean_difference": -0.15, "mean_absolute_difference_as_percent_of_the_mean_size": 9.1, "mean_absolute_difference_in_changes_between_members_as_percent_of_their_mean_size": 10.3}, "RPBE against r²SCAN+rVV10": {"on_each_member's_sign": {"agree": 2, "disagree": 0}, "on_each_pair's_order": {"agree": 1, "disagree": 0}, "mean_difference": 0.09, "mean_absolute_difference_as_percent_of_the_mean_size": 5.4, "mean_absolute_difference_in_changes_between_members_as_percent_of_their_mean_size": 46.2}}}, {"quantity": "the saddle's energy from the gas, in eV", "methods_and_checks": [{"for": ["Al"], "about": "Plane-wave PAW DFT on slabs in VASP 6.6.1, with no zero-point terms. A learned potential proposed the structures, r²SCAN+rVV10 converged them, and any other method is a single point on those. This sort of step hasn't been checked against measurements. Where 17 of our saddles' energies from the gas were set against experiments, mostly for small molecules on silicon and metals, r²SCAN+rVV10 was off by 0.38 eV on average (70% of their mean size), and too low in 16. On the same structures the error was 0.30 eV (55%) in rev-vdW-DF2, 0.28 eV (51%) in RPBE. These checks, and any counts of repeated searches, are from calculations in our DFT code, another code. On our DFT code's structures for 81 cases, VASP's barriers and energies differed from that code's by a mean 0.016 eV in r²SCAN+rVV10 (1.4% of their mean size), by 0.009 eV or less in HSE06-D3(BJ) and RPBE (under 1%), and by 0.031 eV in rev-vdW-DF2 (3%). In the 38 quickest of 64 cases that were repeated whole, r²SCAN+rVV10's values differed by a median 0.013 eV (1%). But three of those searches ended with another path or site, and had values up to fourfold, or 1.5 eV, apart. RPBE has no dispersion term, so can put a state that dispersion binds, as it does a large adsorbed molecule, far too high. The methods' agreement is therefore also counted without it."}, {"for": ["Ga"], "about": "Plane-wave PAW DFT on slabs in VASP 6.6.1, with no zero-point terms. A learned potential proposed the structures, r²SCAN+rVV10 converged them, and any other method is a single point on those. This sort of step hasn't been checked against measurements. Where 17 of our saddles' energies from the gas were set against experiments, mostly for small molecules on silicon and metals, r²SCAN+rVV10 was off by 0.38 eV on average (70% of their mean size), and too low in 16. On the same structures the error was 0.30 eV (55%) in rev-vdW-DF2, 0.28 eV (51%) in RPBE. These checks, and any counts of repeated searches, are from calculations in our DFT code, another code. On our DFT code's structures for 81 cases, VASP's barriers and energies differed from that code's by a mean 0.016 eV in r²SCAN+rVV10 (1.4% of their mean size), by 0.009 eV or less in HSE06-D3(BJ) and RPBE (under 1%), and by 0.031 eV in rev-vdW-DF2 (3%). In the 38 quickest of 64 cases that were repeated whole, r²SCAN+rVV10's values differed by a median 0.013 eV (1%). But three of those searches ended with another path or site, and had values up to fourfold, or 1.5 eV, apart. RPBE has no dispersion term, so can put a state that dispersion binds, as it does a large adsorbed molecule, far too high. The methods' agreement is therefore also counted without it. A value “on a cluster” is a hybrid's on the slab, corrected to the named method on a cluster that is cut from it, and so isn't independent of that hybrid's."}], "members": [{"member": "Al", "r²SCAN+rVV10": 1.18, "HSE06-D3(BJ)": 1.56, "rev-vdW-DF2": 1.1, "RPBE": 1.64}, {"member": "Ga", "r²SCAN+rVV10": 1.59, "CCSD(T) on a cluster": 1.74, "HSE06-D3(BJ)": 1.92, "rev-vdW-DF2": 1.47, "RPBE": 1.85, "ωB97M-V on a cluster": 1.94}], "agreement": {"margin": 0.03, "all methods but RPBE and CCSD(T) on a cluster and ωB97M-V on a cluster": {"on_each_member's_sign": {"agree": 2, "disagree": 0}, "on_each_pair's_order": {"agree": 1, "disagree": 0}}, "all methods": {"on_each_member's_sign": {"agree": 2, "disagree": 0}, "on_each_pair's_order": {"agree": 1, "disagree": 0}}, "HSE06-D3(BJ) against r²SCAN+rVV10": {"on_each_member's_sign": {"agree": 2, "disagree": 0}, "on_each_pair's_order": {"agree": 1, "disagree": 0}, "mean_difference": 0.355, "mean_absolute_difference_as_percent_of_the_mean_size": 25.6, "mean_absolute_difference_in_changes_between_members_as_percent_of_their_mean_size": 12.2}, "rev-vdW-DF2 against r²SCAN+rVV10": {"on_each_member's_sign": {"agree": 2, "disagree": 0}, "on_each_pair's_order": {"agree": 1, "disagree": 0}, "mean_difference": -0.1, "mean_absolute_difference_as_percent_of_the_mean_size": 7.2, "mean_absolute_difference_in_changes_between_members_as_percent_of_their_mean_size": 9.8}, "RPBE against r²SCAN+rVV10": {"on_each_member's_sign": {"agree": 2, "disagree": 0}, "on_each_pair's_order": {"agree": 1, "disagree": 0}, "mean_difference": 0.36, "mean_absolute_difference_as_percent_of_the_mean_size": 26.0, "mean_absolute_difference_in_changes_between_members_as_percent_of_their_mean_size": 48.8}}}, {"quantity": "the adsorption energy, in eV", "methods_and_checks": [{"for": ["Al"], "about": "Plane-wave PAW DFT on slabs in VASP 6.6.1, with no zero-point terms. A learned potential proposed the structures, r²SCAN+rVV10 converged them, and any other method is a single point on those. This sort of step hasn't been checked against measurements. Where 17 of our saddles' energies from the gas were set against experiments, mostly for small molecules on silicon and metals, r²SCAN+rVV10 was off by 0.38 eV on average (70% of their mean size), and too low in 16. On the same structures the error was 0.30 eV (55%) in rev-vdW-DF2, 0.28 eV (51%) in RPBE. These checks, and any counts of repeated searches, are from calculations in our DFT code, another code. On our DFT code's structures for 81 cases, VASP's barriers and energies differed from that code's by a mean 0.016 eV in r²SCAN+rVV10 (1.4% of their mean size), by 0.009 eV or less in HSE06-D3(BJ) and RPBE (under 1%), and by 0.031 eV in rev-vdW-DF2 (3%). In the 38 quickest of 64 cases that were repeated whole, r²SCAN+rVV10's values differed by a median 0.013 eV (1%). But three of those searches ended with another path or site, and had values up to fourfold, or 1.5 eV, apart. RPBE has no dispersion term, so can put a state that dispersion binds, as it does a large adsorbed molecule, far too high. The methods' agreement is therefore also counted without it."}, {"for": ["Ga"], "about": "Plane-wave PAW DFT on slabs in VASP 6.6.1, with no zero-point terms. A learned potential proposed the structures, r²SCAN+rVV10 converged them, and any other method is a single point on those. This sort of step hasn't been checked against measurements. Where 17 of our saddles' energies from the gas were set against experiments, mostly for small molecules on silicon and metals, r²SCAN+rVV10 was off by 0.38 eV on average (70% of their mean size), and too low in 16. On the same structures the error was 0.30 eV (55%) in rev-vdW-DF2, 0.28 eV (51%) in RPBE. These checks, and any counts of repeated searches, are from calculations in our DFT code, another code. On our DFT code's structures for 81 cases, VASP's barriers and energies differed from that code's by a mean 0.016 eV in r²SCAN+rVV10 (1.4% of their mean size), by 0.009 eV or less in HSE06-D3(BJ) and RPBE (under 1%), and by 0.031 eV in rev-vdW-DF2 (3%). In the 38 quickest of 64 cases that were repeated whole, r²SCAN+rVV10's values differed by a median 0.013 eV (1%). But three of those searches ended with another path or site, and had values up to fourfold, or 1.5 eV, apart. RPBE has no dispersion term, so can put a state that dispersion binds, as it does a large adsorbed molecule, far too high. The methods' agreement is therefore also counted without it. A value “on a cluster” is a hybrid's on the slab, corrected to the named method on a cluster that is cut from it, and so isn't independent of that hybrid's."}], "members": [{"member": "Al", "r²SCAN+rVV10": -0.28, "HSE06-D3(BJ)": -0.25, "rev-vdW-DF2": -0.23, "RPBE": 0.15}, {"member": "Ga", "r²SCAN+rVV10": -0.26, "CCSD(T) on a cluster": -0.26, "HSE06-D3(BJ)": -0.25, "rev-vdW-DF2": -0.2, "RPBE": 0.13, "ωB97M-V on a cluster": -0.25}], "agreement": {"margin": 0.03, "all methods but RPBE and CCSD(T) on a cluster and ωB97M-V on a cluster": {"on_each_member's_sign": {"agree": 2, "disagree": 0}, "on_each_pair's_order": {"agree": 0, "disagree": 0, "too_close_to_tell": 1}}, "all methods": {"on_each_member's_sign": {"agree": 0, "disagree": 2}, "on_each_pair's_order": {"agree": 0, "disagree": 0, "too_close_to_tell": 1}}, "HSE06-D3(BJ) against r²SCAN+rVV10": {"on_each_member's_sign": {"agree": 2, "disagree": 0}, "on_each_pair's_order": {"agree": 0, "disagree": 0, "too_close_to_tell": 1}, "mean_difference": 0.02, "mean_absolute_difference_as_percent_of_the_mean_size": 7.4, "mean_absolute_difference_in_changes_between_members_as_percent_of_their_mean_size": null}, "rev-vdW-DF2 against r²SCAN+rVV10": {"on_each_member's_sign": {"agree": 2, "disagree": 0}, "on_each_pair's_order": {"agree": 0, "disagree": 0, "too_close_to_tell": 1}, "mean_difference": 0.055, "mean_absolute_difference_as_percent_of_the_mean_size": 20.4, "mean_absolute_difference_in_changes_between_members_as_percent_of_their_mean_size": null}, "RPBE against r²SCAN+rVV10": {"on_each_member's_sign": {"agree": 0, "disagree": 2}, "on_each_pair's_order": {"agree": 0, "disagree": 0, "too_close_to_tell": 1}, "mean_difference": 0.41, "mean_absolute_difference_as_percent_of_the_mean_size": 151.9, "mean_absolute_difference_in_changes_between_members_as_percent_of_their_mean_size": null}}}, {"quantity": "the reaction energy, in eV", "methods_and_checks": [{"for": ["Al"], "about": "Plane-wave PAW DFT on slabs in VASP 6.6.1, with no zero-point terms. A learned potential proposed the structures, r²SCAN+rVV10 converged them, and any other method is a single point on those. This sort of step hasn't been checked against measurements. Where 17 of our saddles' energies from the gas were set against experiments, mostly for small molecules on silicon and metals, r²SCAN+rVV10 was off by 0.38 eV on average (70% of their mean size), and too low in 16. On the same structures the error was 0.30 eV (55%) in rev-vdW-DF2, 0.28 eV (51%) in RPBE. These checks, and any counts of repeated searches, are from calculations in our DFT code, another code. On our DFT code's structures for 81 cases, VASP's barriers and energies differed from that code's by a mean 0.016 eV in r²SCAN+rVV10 (1.4% of their mean size), by 0.009 eV or less in HSE06-D3(BJ) and RPBE (under 1%), and by 0.031 eV in rev-vdW-DF2 (3%). In the 38 quickest of 64 cases that were repeated whole, r²SCAN+rVV10's values differed by a median 0.013 eV (1%). But three of those searches ended with another path or site, and had values up to fourfold, or 1.5 eV, apart. RPBE has no dispersion term, so can put a state that dispersion binds, as it does a large adsorbed molecule, far too high. The methods' agreement is therefore also counted without it."}, {"for": ["Ga"], "about": "Plane-wave PAW DFT on slabs in VASP 6.6.1, with no zero-point terms. A learned potential proposed the structures, r²SCAN+rVV10 converged them, and any other method is a single point on those. This sort of step hasn't been checked against measurements. Where 17 of our saddles' energies from the gas were set against experiments, mostly for small molecules on silicon and metals, r²SCAN+rVV10 was off by 0.38 eV on average (70% of their mean size), and too low in 16. On the same structures the error was 0.30 eV (55%) in rev-vdW-DF2, 0.28 eV (51%) in RPBE. These checks, and any counts of repeated searches, are from calculations in our DFT code, another code. On our DFT code's structures for 81 cases, VASP's barriers and energies differed from that code's by a mean 0.016 eV in r²SCAN+rVV10 (1.4% of their mean size), by 0.009 eV or less in HSE06-D3(BJ) and RPBE (under 1%), and by 0.031 eV in rev-vdW-DF2 (3%). In the 38 quickest of 64 cases that were repeated whole, r²SCAN+rVV10's values differed by a median 0.013 eV (1%). But three of those searches ended with another path or site, and had values up to fourfold, or 1.5 eV, apart. RPBE has no dispersion term, so can put a state that dispersion binds, as it does a large adsorbed molecule, far too high. The methods' agreement is therefore also counted without it. A value “on a cluster” is a hybrid's on the slab, corrected to the named method on a cluster that is cut from it, and so isn't independent of that hybrid's."}], "members": [{"member": "Al", "r²SCAN+rVV10": -3.97, "HSE06-D3(BJ)": -4.01, "rev-vdW-DF2": -3.79, "RPBE": -3.51}, {"member": "Ga", "r²SCAN+rVV10": -3.15, "CCSD(T) on a cluster": -3.76, "HSE06-D3(BJ)": -3.24, "rev-vdW-DF2": -2.97, "RPBE": -2.8, "ωB97M-V on a cluster": -3.72}], "agreement": {"margin": 0.03, "all methods but RPBE and CCSD(T) on a cluster and ωB97M-V on a cluster": {"on_each_member's_sign": {"agree": 2, "disagree": 0}, "on_each_pair's_order": {"agree": 1, "disagree": 0}}, "all methods": {"on_each_member's_sign": {"agree": 2, "disagree": 0}, "on_each_pair's_order": {"agree": 1, "disagree": 0}}, "HSE06-D3(BJ) against r²SCAN+rVV10": {"on_each_member's_sign": {"agree": 2, "disagree": 0}, "on_each_pair's_order": {"agree": 1, "disagree": 0}, "mean_difference": -0.065, "mean_absolute_difference_as_percent_of_the_mean_size": 1.8, "mean_absolute_difference_in_changes_between_members_as_percent_of_their_mean_size": 6.1}, "rev-vdW-DF2 against r²SCAN+rVV10": {"on_each_member's_sign": {"agree": 2, "disagree": 0}, "on_each_pair's_order": {"agree": 1, "disagree": 0}, "mean_difference": 0.18, "mean_absolute_difference_as_percent_of_the_mean_size": 5.1, "mean_absolute_difference_in_changes_between_members_as_percent_of_their_mean_size": 0.0}, "RPBE against r²SCAN+rVV10": {"on_each_member's_sign": {"agree": 2, "disagree": 0}, "on_each_pair's_order": {"agree": 1, "disagree": 0}, "mean_difference": 0.405, "mean_absolute_difference_as_percent_of_the_mean_size": 11.4, "mean_absolute_difference_in_changes_between_members_as_percent_of_their_mean_size": 13.4}}}]}